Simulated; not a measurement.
{"formula": "RbAs2F7", "space_group": "P1", "property": "band gap", "method": {"name": "HSE06, without phonons or spin–orbit coupling, but for the values that name the coupling", "program": "dft"}, "notes": ["Coordinates of k are in the reciprocal axes of the conventional cell."], "caution": "The crystal's structure or ground state is in some doubt; see the notes after the results.", "structure": {"cell": {"a": 4.665, "b": 4.777, "c": 9.401, "alpha": 76.9, "beta": 87.75, "gamma": 62.96}, "sites": [["Rb", "1a", 0, 0, 0], ["As", "1a", 0.314, 0.4536, 0.6831], ["As", "1a", 0.4879, 0.0301, 0.3403], ["F", "1a", -0.1603, 0.0709, 0.3025], ["F", "1a", 0.2972, 0.4315, 0.8887], ["F", "1a", 0.2344, 0.3982, 0.224], ["F", "1a", 0.3998, 1.0443, 0.7347], ["F", "1a", 0.4268, 0.3734, 0.488], ["F", "1a", 0.5436, 0.8436, 0.1891], ["F", "1a", 0.7189, 0.3711, 0.7079]], "relaxed_in": "r²SCAN", "starting_structure": "a calculated one from the Alexandria database"}, "values": {"band_gap_eV": 6.47, "gap_type": "indirect, but nearly direct", "valence_top_at": "zone-boundary point k = (0.5, 0, 0)", "conduction_bottom_at": "zone-boundary point k = (0.5, 0.5, 0)", "least_direct_gap_eV": 6.48, "least_direct_gap_at": "zone-boundary point k = (0.5, 0, 0)", "band_gap_with_spin_orbit_eV": 6.46}, "ground_state": {"method": "r²SCAN", "program": "dft", "energy_above_hull_meV_per_atom": 20, "band_gap_eV": 5.47, "magnetic_order": "none"}, "notes_on_the_results": {"notes": ["The gap with spin–orbit coupling is HSE06's, less the 0.01 eV that the coupling takes from the gap in r²SCAN on this structure.", "The remaining notes are on the crystal's structure and ground state.", "The crystal's relaxation moved far from the starting structure.", "Another structure of this formula, one built by analogy with a form of KAs₂F₇, in space group P2_1/c, lies 19 meV per atom below the crystal."], "on_the_method": {"known_error": "In our tests on 19 halides to which it gave over 6 eV, HSE06 was 2 eV narrower than the measured gap on average."}}, "run_times": {"this_property": ["HSE06 single point with band energies (10 atoms, 32 k-points, bands at 4 k-points): 12 s on 16 vCPUs (AMD EPYC).", "r²SCAN+SOC single point with band energies (10 atoms, 60 k-points, with a search for the band edges over many further k-points): 33 s on 16 vCPUs (AMD EPYC).", "Together these used 12 vCPU-minutes.", "Of these, the runs added for a study of the band edges with spin–orbit coupling (methods run: r²SCAN+SOC) used 8.8 vCPU-minutes.", "A calculation may also rest on runs that weren't added for it."]}}